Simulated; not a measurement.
{"formula": "VGa", "space_group": "P4/mmm", "property": "surface energy and work function", "of": {"face": "(1 0 0)", "terminations": ["V, with Ga at 1.36 Å beneath it as cut", "Ga, with V at 1.36 Å beneath it as cut"]}, "method": {"name": "r²SCAN on a slab", "program": "dft", "known_error": "In our r²SCAN tests on four faces of Fe and Ni, work functions were 0.25 to 1.0 eV too low, and Fe's mean surface energy matched measurement; other magnets' are untested."}, "notes": ["The slab was started in the crystal's magnetic order, and no other was tried at the face.", "The surface stress is rough: in our test on one face of a metal, it went from 0.8 to 1.9 N/m with the mesh and the thickness.", "The moments are sizes, for each element's outermost atoms, however deep those lie. Each is within a sphere whose radius is about 0.4 of its atom's shortest bond, so a change in that bond at the face changes the value by that alone.", "The cut breaks 38.0 V–Ga (2.73 Å), 9.5 Ga–Ga (2.73 Å) and 9.5 V–V (2.73 Å) bonds per nm², for the two new faces together.", "The slab's two sides differ, so its energy and stress are their means, and any pair of numbers is in the order of the terminations.", "The slab is bare and stoichiometric. A learned potential (PET-OMat) chose its cut and starting positions, from which r²SCAN relaxed it, with its middle held. A reconstruction may have been missed, and no other thickness was tried.", "The remaining notes are on the crystal's structure and ground state.", "r²SCAN can give a metal moments that are too large, or that the real one lacks, and can choose the wrong order.", "r²SCAN's large moments on V made several metals' volumes over 5% too large in our tests."], "caution": "The crystal's structure or ground state is in some doubt; see the notes after the results.", "values": {"mean_surface_energy_J_per_m2": 1.85, "work_function_eV": [3.8, 4.22], "mean_tensile_surface_stress_averaged_over_directions_N_per_m": 0.5, "outer_atoms_move_out_from_slab_middle_A": [{"V": -0.16}, {"Ga": -0.1}], "moment_within_spheres_of_topmost_atoms_μB": [{"V": 2.23}, {"V": 1.57}], "their_moment_within_spheres_in_the_crystal_μB": [{"V": 1.75}, {"V": 1.75}]}, "structure": {"cell": {"a": 2.726, "c": 3.866}, "sites": [["V", "1a", 0, 0, 0], ["Ga", "1d", 0.5, 0.5, 0.5]], "relaxed_in": "r²SCAN", "starting_structure": "a calculated one from the Alexandria database", "slab": {"atoms": 16, "thickness_A": 10.9, "surface_cell": {"a": 4.73, "b": 4.73, "gamma": 109.6}}}, "ground_state": {"method": "r²SCAN", "program": "dft", "energy_above_hull_meV_per_atom": 0, "magnetic_order": "antiferromagnetic"}, "notes_on_the_results": {"notes": ["Another cut of this face gives 1.68 J/m².", "The remaining notes are on the crystal's structure and ground state.", "Learned potentials relaxed some other structures of this formula and put them higher, and DFT didn't calculate them, so one may still be lower."]}, "run_times": {"this_property": ["The learned potential PET-OMat, first guess at the structure, which DFT may not use (4 atoms): 8 s on 4 vCPUs (Intel Xeon).", "The learned potential PET-OMat, screening and relaxations of candidate slabs, 3 runs (at most 96 atoms): from 22 s (1 face) to 1.9 min (12 faces) on 16 vCPUs, summing to 2.7 min.", "r²SCAN relaxation in a fixed cell, 4 runs (spin-polarised, cell with vacuum): from 10 s (12 atoms, 100 k-points, 4 steps) to 29 s (32 atoms, 35 k-points, 5 steps) on 16 vCPUs (AMD EPYC), summing to 86 s.", "r²SCAN single point, 5 runs (spin-polarised): from 16 s (12 atoms, 225 k-points, cell with vacuum) to 41 s (8 atoms, 1,680 k-points) on 16 vCPUs, summing to 2.5 min.", "r²SCAN single point, 3 runs (4 atoms, spin-polarised): from 27 s (3,456 k-points) to 53 s (3,600 k-points) on 4 vCPUs (Intel Xeon), summing to 2.1 min.", "Together these used 1.9 vCPU-hours.", "These runs were for 4 cuts of its faces together."]}}